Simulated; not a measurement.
{"step": "HCOOH* → CHOH* + O*", "covered_by": "F*, 8 in the cell, or 7.1 a nm²", "face": "Mo(110)", "about": "Part of a network of reactions for the thermal atomic layer deposition of Mo on itself. The slab was cut from the crystal at rev-vdW-DF2's lattice (a = 3.149 Å), and is 6.7 Å thick, with its lowest 50% of atoms held. In rev-vdW-DF2's tests of this slab with Cl, CO and an adatom, a finer k-mesh than the energies' moved an energy of adsorption by up to 0.03 eV (1.5%), a wider cell (where the site was the same) by 0.02 eV (0.8%), and more held layers by 0.02 eV (0.9%), where the percentages are of those energies' mean size. ", "method": "Plane-wave PAW DFT in our DFT code. rev-vdW-DF2 made the structures and vibrations, from starts that learned potentials proposed, and r²SCAN+rVV10, optB88-vdW and RPBE are single points on those structures. optB88-vdW is close kin to rev-vdW-DF2, so their agreement shows little. RPBE has no dispersion, so it binds large fragments too weakly, to the slab and to each other. A star marks what is adsorbed. Energies are electronic, with no zero-point energy unless they say so. PET-MAD ran with D3 dispersion. The slab is Mo64, with its lowest 32 atoms held, in a cell of 1.12 nm² by 22.5 Å, with a dipole correction. Its k-mesh is 2×2 shifted for structures and 3×3 for energies, which are extrapolated from a Gaussian smearing of 0.2 eV. Each energy had a search for lower electronic states. rev-vdW-DF2's also tested for a magnet, and the other methods have spin only where it found one. In a bond or a structure the slab's atoms are marked (s) and the layer's (l), and z is from the slab's highest atom under the layer alone. Atoms count as bonded within 1.22 times the sum of their covalent radii plus 0.1 Å, and hollows of different stacking aren't told apart. Wavenumbers are with the slab held still, so by the reduced mass the stretch of a bond to one of its atoms is too low, by up to about half where that atom is much the lighter. The layer is held still too, so the stretch of a heavy atom's bond to one of its light atoms can be several times too low. The layer's copies are spectators, and whatever the equation names is added to them. Every structure has that same count, which stay whole on the slab but are arranged anew, and its energy is taken against the layer alone, as its own search arranged it, which needn't be the lowest way. What is added can squeeze the spectators into the rest of a small cell, which can cost more than on a wide face at this coverage. Only a metal atom that is added, bare or in a complex, may bond to spectators, and not if one of its ligands is their like. Any other bond to one counts as another species, and so as another step. Whether such a layer would form, or last at a process's temperature, isn't tested here. Each reactant and product is at its lowest found, in a cell of its own with the whole layer.", "the_layer_alone_in_rev-vdW-DF2": {"copies_by_their_bonds": {"F to 2 Mo": 8}}, "search": "The learned potential PET-MAD began 18 scans and 40 guesses with the bonds half made, tried tops in 80 further arrangements of the spectators, and refined the lowest. DFT tried 3 of its lowest paths, and a lower one may exist. Moves between sites, of the spectators too, are taken to be faster than the step.", "known_errors": ["Against 15 barriers of small molecules on Ru, Rh, Ir and NiAl, derived from measurements (three are those of functionals that match molecular beams, one of them RPBE), the mean absolute error was 0.41 eV (46% of the mean size) in rev-vdW-DF2, 0.50 (55%) in r²SCAN+rVV10, 0.35 (39%) in optB88-vdW and 0.16 (18%) in RPBE. On average rev-vdW-DF2 put the 7 from the gas 0.56 eV (77%) too low, the 5 splittings on the surface 0.29 eV (31%) too low and the 3 recombinations 0.28 eV (22%) too high. In rev-vdW-DF2, 29 differences between them of over 0.2 eV (0.87 on average) were 58% off, and 86% had the right sign. So rev-vdW-DF2 missed our pass mark (0.2 eV and 25%, with differences under 50% off and 85% right in sign). RPBE met it. Trends between faces are barely tested. No measured case had a halogen, a precursor or a large ligand, or was on Mo or a silicide.", "That check is of clean faces. Among spectators only two values were checked, water's binding among O on Ru and CO's barrier to burning among O on Rh (with 0.44 of a layer, against the measured 0.5), and the mean absolute error was 0.18 eV (20% of the mean size) in rev-vdW-DF2, 0.33 (37%) in r²SCAN+rVV10, 0.18 (21%) in optB88-vdW and 0.27 (30%) in RPBE. These are too few for a pass.", "A lower arrangement may exist. A fragment that is no step's reactant has seldom had such a start.", "Of 161 random states and tops on covered faces, a search twice as long from another seed found one lower by over 0.1 eV for 29 (18%), by 1.12 eV at most, and only a higher one for 25. It found one for 1 of the 2 that had none.", "In 14 random cases with no spin in the narrower cells, VASP's r²SCAN+rVV10 gave the saddles' heights over their two ends within 0.008 eV of this program's on average (1.0% of their mean size), and 0.04 eV at worst."], "outcome": "The top is a saddle that was converged on DFT's forces, with a negative curvature along its mode. DFT relaxations from its two sides gave the structures before and after it. Those could stop at 0.05 eV/Å, so either may be a shelf and no true minimum.", "top_above_the_reactants_eV": {"covered": {"rev-vdW-DF2": 0.45, "r²SCAN+rVV10": 0.64, "optB88-vdW": 0.42, "RPBE": 0.22, "range": "0.42 eV, 97% of their mean size (0.22 eV without RPBE)"}, "clean": {"rev-vdW-DF2": 0.38, "r²SCAN+rVV10": 0.4, "optB88-vdW": 0.36, "RPBE": 0.39}}, "top_above_the_free_molecule_eV": {"covered": {"rev-vdW-DF2": -0.91, "r²SCAN+rVV10": -1.25, "optB88-vdW": -0.91, "RPBE": 0.22, "range": "1.47 eV, 179% of their mean size (0.34 eV without RPBE)", "signs": "differ, but only by RPBE's"}, "clean": {"rev-vdW-DF2": -1.31, "r²SCAN+rVV10": -1.54, "optB88-vdW": -1.36, "RPBE": -0.28}}, "top_above_the_products_eV": {"covered": {"rev-vdW-DF2": 1.13, "r²SCAN+rVV10": 1.4, "optB88-vdW": 1.09, "RPBE": 0.8, "range": "0.60 eV, 54% of their mean size (0.31 eV without RPBE)"}, "clean": {"rev-vdW-DF2": 1.51, "r²SCAN+rVV10": 1.61, "optB88-vdW": 1.46, "RPBE": 1.51}}, "reaction_energy_eV": {"covered": {"rev-vdW-DF2": -0.68, "r²SCAN+rVV10": -0.76, "optB88-vdW": -0.66, "RPBE": -0.58, "range": "0.18 eV, 27% of their mean size (0.10 eV without RPBE)", "signs": "agree"}, "clean": {"rev-vdW-DF2": -1.13, "r²SCAN+rVV10": -1.21, "optB88-vdW": -1.1, "RPBE": -1.12}}, "rise_of_the_top_from_the_clean_face_eV": {"rev-vdW-DF2": 0.41, "r²SCAN+rVV10": 0.29, "optB88-vdW": 0.46, "RPBE": 0.5, "range": "0.21 eV, 51% of their mean size (0.17 eV without RPBE)", "signs": "agree"}, "rates": {"about": "By transition-state theory, at kT/h over the highest in free energy of the top and the two sides, with no tunnelling, diffusion or count of equivalent paths. Where two fragments meet, a constant is per site, and is to be multiplied by both coverages. The adsorbate's atoms vibrate harmonically on a rigid slab, with imaginary modes and those under 50 cm⁻¹ raised to that, which understates the entropy of what is loosely bound. They leave out the layer's own vibrations and the entropy of its arrangements.", "°C": [200, 300, 400], "forward": {"rev-vdW-DF2_zero_point_change_to_the_top_eV": -0.02, "rev-vdW-DF2_prefactor_over_the_top_at_300_°C_per_s": "1.1e+13", "log10_rate_constant_per_s": {"rev-vdW-DF2": [8.4, 9.3, 9.9], "r²SCAN+rVV10": [6.4, 7.6, 8.5], "optB88-vdW": [8.8, 9.5, 10.1], "RPBE": [10.9, 11.3, 11.6], "range": [4.5, 3.7, 3.1], "range_without_RPBE": [2.4, 1.9, 1.6]}}, "backward": {"rev-vdW-DF2_zero_point_change_to_the_top_eV": 0.07, "rev-vdW-DF2_prefactor_over_the_top_at_300_°C_per_s": "9.0e+12", "log10_rate_constant_per_s": {"rev-vdW-DF2": [0.2, 2.4, 4.0], "r²SCAN+rVV10": [-2.7, 0.1, 2.0], "optB88-vdW": [0.7, 2.8, 4.3], "RPBE": [3.7, 5.3, 6.4], "range": [6.4, 5.2, 4.4], "range_without_RPBE": [3.4, 2.7, 2.3]}}, "from_the_gas": {"about": "Of an ideal gas that is trapped at every collision, and then either leaves or takes this step, on 15 sites a nm². It assumes a free way to where the path begins, which may be a ready hole in the layer, so the real chance may be orders of magnitude lower.", "collisions_per_site_and_s_at_10_Pa": [12000.0, 11000.0, 10000.0], "log10_chance_per_collision_if_the_way_in_is_free": {"rev-vdW-DF2": [0.0, 0.0, 0.0], "r²SCAN+rVV10": [0.0, 0.0, 0.0], "optB88-vdW": [0.0, 0.0, 0.0], "RPBE": [-7.5, -7.0, -6.6], "range": [7.5, 7.0, 6.6], "range_without_RPBE": [0.0, 0.0, 0.0]}}}, "in_rev-vdW-DF2": {"apart": {"HCOOH*": "O to 2 Mo; C to 2 Mo; O to 1 Mo", "CHOH*": "C to 3 Mo; O to 2 Mo", "O*": "O to 3 Mo"}, "along_the_path": {"before": {"eV_against_the_top_on_the_structures_mesh": 0.0, "parting_O1–C2_Å": 1.57, "bonded": "O to 3 Mo; C to 1 Mo"}, "top": {"eV_against_the_top_on_the_structures_mesh": 0.0, "parting_O1–C2_Å": 1.61, "bonded": "O to 3 Mo; C to 1 Mo"}, "after": {"eV_against_the_top_on_the_structures_mesh": -0.9, "parting_O1–C2_Å": 2.87, "bonded": "O to 3 Mo; C to 3 Mo"}}, "at_the_top": {"bonds_to_the_slab_Å": {"O1–Mo(s)": [2.09, 2.15, 2.22], "C2–Mo(s)": [2.17]}, "own_bonds_Å": {"O1–C2": 1.61, "C2–H3": 1.1, "C2–O4": 1.34, "O4–H5": 0.99}, "bader_charge_e": -0.8, "bader_charges_e": {"O1": -0.99, "C2": 0.61, "H3": 0.07, "O4": -1.09, "H5": 0.61}, "work_function_eV": {"the_layer_alone": 5.54, "with_it": 5.44}, "wavenumbers_cm-1": "53i 101 210 253 317 365 470 552 658 1065 1173 1248 1386 2972 3406", "to_the_nearest_spectators_Å": ["H5–F(l) 1.80", "H3–F(l) 2.69", "O1–F(l) 2.80"], "structure_Å": "O1 0.00 0.00 1.34; C2 1.43 0.18 2.05; H3 1.57 -0.82 2.50; O4 1.44 1.10 3.02; H5 1.61 2.01 2.66; Mo(s) -0.18 -1.67 -0.01; Mo(s) -1.26 1.04 0.04; Mo(s) 1.57 0.75 -0.04; F(l) 2.04 3.45 1.68; F(l) 2.98 -2.92 1.60; F(l) -0.78 2.69 1.51"}}, "doubts": ["The barrier to getting through the layer from the gas has no estimate here, and may be what limits this step.", "Some of these results are doubtful; see the notes after them."], "notes_on_the_results": {"doubts": ["In rev-vdW-DF2 1 of 5 starts of CHOH* on the clean face didn't stay as they were. The lowest of those became COH* + H*, 0.67 eV below the given state, which may be short-lived."]}, "run_times": ["a search for a fragment's layers with the learned potential PET-MAD (90 atoms): 5,253 s on 16 vCPUs (AMD EPYC).", "anneals by molecular dynamics, and relaxations with a learned potential, and not DFT (72 atoms): 98 s on one shared H100.", "relaxations with a learned potential, and not DFT (72 atoms): 1 s on one shared H100.", "rev-vdW-DF2 relaxation of a slab in our DFT code, 5 runs (72 atoms): 40 to 56 s each on 16 vCPUs (AMD EPYC).", "rev-vdW-DF2 single point on a slab in our DFT code, with a search for lower electronic states, 3 runs (72 to 77 atoms): 21 to 929 s each on 16 vCPUs (AMD EPYC, Intel Xeon).", "a search for a fragment's poses with the learned potential PET-MAD (69 atoms): 295 s on 16 vCPUs (AMD EPYC).", "a search for a step's saddles with the learned potential PET-MAD, 2 runs (69 to 77 atoms): 621 to 1,169 s each on 16 vCPUs (AMD EPYC).", "a search for a fragment's poses among spectators with the learned potential PET-MAD (77 atoms): 228 s on 16 vCPUs (AMD EPYC).", "rev-vdW-DF2 search for a saddle and its ends in our DFT code, with the learned potential PET-MAD choosing the steps (77 atoms): 1,534 s on 16 vCPUs (AMD EPYC).", "r²SCAN+rVV10 single point on a slab in our DFT code, with a search for lower electronic states, 2 runs (72 to 77 atoms): 111 to 163 s each on 16 vCPUs (AMD EPYC).", "optB88-vdW single point on a slab in our DFT code, with a search for lower electronic states, 2 runs (72 to 77 atoms): 48 to 62 s each on 16 vCPUs (AMD EPYC).", "RPBE single point on a slab in our DFT code, with a search for lower electronic states, 2 runs (72 to 77 atoms): 32 to 85 s each on 16 vCPUs (AMD EPYC, Intel Xeon).", "rev-vdW-DF2 force constants of an adsorbate by finite differences in our DFT code (77 atoms): 1,462 s on 16 vCPUs (Intel Xeon)."]}